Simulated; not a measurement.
{"formula": "Ti11Se4", "space_group": "C2/m", "property": "surface energy and work function", "of": {"face": "(0 0 1)", "terminations": ["half a plane of Se, with Ti at 0.55 Å beneath it as cut", "half a plane of Se, with 2 Ti at 0.20 Å beneath it as cut"]}, "method": {"name": "r²SCAN on a slab", "program": "dft", "known_error": "In our r²SCAN tests on four faces of Fe and Ni, work functions were 0.25 to 1.0 eV too low, and Fe's mean surface energy matched measurement; other magnets' are untested."}, "notes": ["The slab was started in the crystal's magnetic order, and no other was tried at the face.", "The surface stress is rough: in our test on one face of a metal, it went from 0.8 to 1.9 N/m with the mesh and the thickness.", "The moments are sizes, for each element's outermost atoms, however deep those lie. Each is within a sphere whose radius is about 0.4 of its atom's shortest bond, so a change in that bond at the face changes the value by that alone.", "The cut leaves half of one plane on each side, and a face that ends in a whole plane can have very different values.", "The cut breaks 29.6 Ti–Se (2.57 to 2.72 Å) and 15.9 Ti–Ti (3.15 to 3.41 Å) bonds per nm², for the two new faces together.", "The slab's two sides differ, so its energy and stress are their means, and any pair of numbers is in the order of the terminations.", "The slab is bare and stoichiometric. A learned potential (PET-OMat) chose its cut and starting positions, from which r²SCAN relaxed it, with its middle held. A reconstruction may have been missed, and no other thickness was tried.", "The remaining notes are on the crystal's structure and ground state.", "r²SCAN can give a metal moments that are too large, or that the real one lacks, and can choose the wrong order."], "values": {"mean_surface_energy_J_per_m2": 1.28, "work_function_eV": [4.05, 3.97], "mean_tensile_surface_stress_averaged_over_directions_N_per_m": 0.2, "outer_atoms_move_out_from_slab_middle_A": [{"Se": -0.05}, {"Se": -0.07}], "moment_within_spheres_of_topmost_atoms_μB": [{"Ti": 0.99}, {"Ti": 1.02}], "their_moment_within_spheres_in_the_crystal_μB": [{"Ti": 0.48}, {"Ti": {"least": 0.06, "greatest": 0.69}}]}, "structure": {"cell": {"a": 25.611, "b": 3.431, "c": 19.249, "beta": 117.97}, "sites": [["Ti", "2a", 0, 0, 0], ["Ti", "4i", 0.0033, 0, 0.2472], ["Ti", "4i", 0.0242, 0, 0.4335], ["Ti", "4i", 0.0839, 0, 0.935], ["Ti", "4i", 0.117, 0, 0.1963], ["Ti", "4i", 0.1173, 0, 0.7102], ["Ti", "4i", 0.1449, 0, 0.3958], ["Ti", "4i", 0.1606, 0, 0.5822], ["Ti", "4i", 0.1996, 0, 0.0991], ["Ti", "4i", 0.2117, 0, 0.93], ["Ti", "4i", 0.271, 0, 0.4652], ["Ti", "4i", 0.2779, 0, 0.2934], ["Ti", "4i", 0.2896, 0, 0.6554], ["Ti", "4i", 0.4026, 0, 0.1668], ["Ti", "4i", 0.4029, 0, 0.9374], ["Ti", "4i", 0.4319, 0, 0.4284], ["Ti", "4i", 0.4883, 0, 0.8745], ["Se", "4i", 0.304, 0, 0.8002], ["Se", "4i", 0.3097, 0, 0.1849], ["Se", "4i", 0.3309, 0, 0.0101], ["Se", "4i", 0.3904, 0, 0.5321], ["Se", "4i", 0.4098, 0, 0.7203], ["Se", "4i", 0.4694, 0, 0.321]], "relaxed_in": "r²SCAN", "starting_structure": "a calculated one from the Materials Project", "slab": {"atoms": 90, "thickness_A": 17.0, "surface_cell": {"a": 6.86, "b": 12.92, "gamma": 97.6}}}, "ground_state": {"method": "r²SCAN", "program": "dft", "energy_above_hull_meV_per_atom": 1, "magnetic_order": "antiferromagnetic"}, "notes_on_the_results": {"notes": ["Another cut of this face gives 1.25 J/m², as the mean of its two sides."]}, "run_times": {"this_property": ["The learned potential PET-OMat, first guess at the structure, which DFT may not use (90 atoms): 12 s on 4 vCPUs (Intel Xeon).", "The learned potential PET-OMat, screening and relaxations of candidate slabs, 3 runs (at most 96 atoms): from 1.7 min (1 face) to 3.0 min (3 faces) on 16 vCPUs (AMD EPYC), summing to 6.5 min.", "r²SCAN relaxation in a fixed cell (90 atoms, 18 k-points, spin-polarised, cell with vacuum, 6 steps): 9.6 min on 32 vCPUs (AMD EPYC).", "r²SCAN relaxation in a fixed cell (90 atoms, 18 k-points, spin-polarised, cell with vacuum, 11 steps): 71 s on one H100 GPU.", "r²SCAN single point, 3 runs (90 atoms, spin-polarised): from 23 s (160 k-points) to 40 s (40 k-points, cell with vacuum) on one H100 GPU, summing to 92 s.", "r²SCAN single point, 2 runs (90 atoms, spin-polarised): 13 min (40 k-points, cell with vacuum) and 13 min (144 k-points) on 32 vCPUs.", "r²SCAN relaxation in a fixed cell, 2 runs (90 atoms, spin-polarised, cell with vacuum): 12 min (18 k-points, 9 steps) and 16 min (12 k-points, 11 steps) on 32 vCPUs (AMD EPYC).", "r²SCAN single point, 2 runs (90 atoms, spin-polarised, cell with vacuum): 12 min (24 k-points) and 19 min (32 k-points) on 16 vCPUs (AMD EPYC).", "r²SCAN relaxation in a fixed cell, with its SCF unconverged, 2 runs (90 atoms, 18 k-points, spin-polarised, cell with vacuum): 2.2 to 4.9 h each on 32 vCPUs.", "r²SCAN relaxation in a fixed cell, out of memory (90 atoms, 18 k-points, spin-polarised, cell with vacuum): 13 s on 32 vCPUs (AMD EPYC).", "Together these used 270 vCPU-hours and 2.7 min of an H100.", "These runs were for 5 cuts of its faces together."]}}